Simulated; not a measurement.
{"material": "amorphous B₁O₀.₉₁N₀.₃₉ on Si", "family": "amorphous insulators on silicon, germanium and other cubic channels", "design": {"channel": "Si", "host": "B", "guest": null, "share": 0.2, "nitrogen": 0.3}, "what": "one periodic stack of amorphous B₁O₀.₉₁N₀.₃₉ and Si(001), with two interfaces", "formula": "B69N31O73Si88", "method": "A stack is periodic, with two abrupt interfaces on Si(001), and has no native oxide, interlayer, hydrogen or fixed charge. The insulator has just enough extra anions to take the electrons of the faces' cut bonds. The insulator was melted and quenched between the faces by the learned potential PET-MAD, with every mass set to 25 u, under restraints that keep the channel whole, its back bonds free of anions, the anions apart and the film unpolarised. Then r²SCAN relaxed it for up to about eight steps at one k-point, with the channel's inner planes held, and lined up the two sides by the potentials at their atoms. The insulator's edges are medians over 6 cells of the glass alone, which PET-MAD quenched and r²SCAN relaxed. They are from PBE0 with 1/ε∞ of exact exchange, in one snapshot of PET-MAD's zero-point and 300 K vibrations. The channel's edges are HSE06's at r²SCAN's lattice, with the valence edge raised as spin–orbit coupling raises r²SCAN's. The code is our DFT code, but for the channel's lattice and spin–orbit shift and the glass's ε∞, which are VASP's.", "check_against_measurements": {"summary": "This method failed its check, against internal photoemission from one group on 12 channels and photoemission from seven groups on silicon. Between channels, a change in the insulator's conduction edge over the channel's valence edge was 0.68 eV off (root mean square), where 0.5 was allowed and predicting no change gives 0.70. A change of insulator was 0.69 eV off for electrons, against 0.64, and 0.87 for holes, against 0.92. Without silica, both were about twice as far off as predicting no change. Against internal photoemission, the conduction edges of insulators other than silica lay 0.5 eV too low on silicon, on average, and 0.5 eV too high on germanium. Barriers for holes were 0.7 eV too high on average, and Al₂O₃'s and HfO₂'s on silicon 0.9 to 2.3 eV too high. Nine of the alloy channels weren't compared, SiGe among them. The channel's gap, which the barrier for electrons subtracts, is unchecked, as are the density, the permittivity and the bonds.", "properties": {}}, "caveats": ["The potential feels no long-range field, and it sets where the ions near the interface end up, and so the interface's dipole. Melting eight pairs again in r²SCAN moved their mean barriers by up to 0.7 eV, and the standard errors leave that out.", "A stack has a gap if r²SCAN gives it over 0.3 eV at its one k-point. The others are averaged in, and the mean is unsound if they are the majority.", "By our own rule, a cell is partly crystallised if its cations' strongest Bragg peak is over half a perfect crystal's. Glassy ones have 0.15 to 0.4 of it, and some lie between.", "The hybrid's gaps of these glasses can miss those of real films by about 2 eV either way. Silica's is 9.9 eV against a measured 8.9 (Afanas'ev and Stesmans, 2000)."], "this_stack": {"electron_barrier_ev": 3.838, "hole_barrier_ev": 3.154, "r2scan_gap_at_one_k_point_ev": 1.074}, "mean_of_all_stacks": {"electron_barrier_ev": 3.81, "hole_barrier_ev": 3.181, "percent_with_a_gap": 50.0}, "partly_crystallised": false, "strongest_bragg_peak_of_the_cations": 0.125, "mean_atom_of_the_channel_faces": {"bonds_to_insulator_anions": 2.0, "bonds_to_insulator_cations": 0.062, "bonds_along_the_face": 0.0, "share_with_under_four_bonds": 0.062}, "largest_force_left_ev_angstrom": 1.391, "quench_ps": 13.8, "structure_from_learned_potential": {"lattice_angstrom": [[10.88, 0.0, 0.0], [0.0, 10.88, 0.0], [0.0, 0.0, 35.167]], "sites_fractional": [["Si", 0.012, 0.0115, 0.3912], ["Si", 0.298, 0.2957, 0.3901], ["Si", 0.0065, 0.5051, 0.3841], ["Si", 0.2146, 0.7195, 0.3853], ["Si", 0.5113, 0.0114, 0.386], ["Si", 0.8014, 0.2982, 0.3909], ["Si", 0.4998, 0.4992, 0.3788], ["Si", 0.6994, 0.7057, 0.3912], ["Si", 0.1367, 0.3766, 0.3494], ["Si", 0.3757, 0.1317, 0.3502], ["Si", 0.1156, 0.8732, 0.3492], ["Si", 0.3645, 0.6243, 0.3456], ["Si", 0.6399, 0.3731, 0.3482], ["Si", 0.8817, 0.1328, 0.3523], ["Si", 0.6204, 0.866, 0.3504], ["Si", 0.8669, 0.6278, 0.3506], ["Si", 0.0056, 0.2503, 0.3109], ["Si", 0.2489, 0.0005, 0.3117], ["Si", 0.9923, 0.7507, 0.3102], ["Si", 0.2481, 0.498, 0.3074], ["Si", 0.505, 0.2495, 0.3103], ["Si", 0.7518, 0.0004, 0.3129], ["Si", 0.4961, 0.7505, 0.3093], ["Si", 0.7531, 0.5024, 0.3088], ["Si", 0.125, 0.125, 0.2707], ["Si", 0.375, 0.375, 0.2707], ["Si", 0.125, 0.625, 0.2707], ["Si", 0.375, 0.875, 0.2707], ["Si", 0.625, 0.125, 0.2707], ["Si", 0.875, 0.375, 0.2707], ["Si", 0.625, 0.625, 0.2707], ["Si", 0.875, 0.875, 0.2707], ["Si", 0.0, 0.0, 0.232], ["Si", 0.25, 0.25, 0.232], ["Si", 0.0, 0.5, 0.232], ["Si", 0.25, 0.75, 0.232], ["Si", 0.5, 0.0, 0.232], ["Si", 0.75, 0.25, 0.232], ["Si", 0.5, 0.5, 0.232], ["Si", 0.75, 0.75, 0.232], ["Si", 0.125, 0.375, 0.1934], ["Si", 0.375, 0.125, 0.1934], ["Si", 0.125, 0.875, 0.1934], ["Si", 0.375, 0.625, 0.1934], ["Si", 0.625, 0.375, 0.1934], ["Si", 0.875, 0.125, 0.1934], ["Si", 0.625, 0.875, 0.1934], ["Si", 0.875, 0.625, 0.1934], ["Si", 0.0, 0.25, 0.1547], ["Si", 0.25, 0.0, 0.1547], ["Si", 0.0, 0.75, 0.1547], ["Si", 0.25, 0.5, 0.1547], ["Si", 0.5, 0.25, 0.1547], ["Si", 0.75, 0.0, 0.1547], ["Si", 0.5, 0.75, 0.1547], ["Si", 0.75, 0.5, 0.1547], ["Si", 0.125, 0.125, 0.116], ["Si", 0.375, 0.375, 0.116], ["Si", 0.125, 0.625, 0.116], ["Si", 0.375, 0.875, 0.116], ["Si", 0.625, 0.125, 0.116], ["Si", 0.875, 0.375, 0.116], ["Si", 0.625, 0.625, 0.116], ["Si", 0.875, 0.875, 0.116], ["Si", 0.0009, 0.9988, 0.0747], ["Si", 0.2472, 0.248, 0.0774], ["Si", 0.0037, 0.4973, 0.079], ["Si", 0.2505, 0.75, 0.0782], ["Si", 0.5077, 0.9971, 0.0782], ["Si", 0.751, 0.2445, 0.0782], ["Si", 0.4963, 0.5044, 0.0784], ["Si", 0.7542, 0.7488, 0.0775], ["Si", 0.1191, 0.3707, 0.039], ["Si", 0.377, 0.1183, 0.0414], ["Si", 0.1364, 0.8741, 0.0372], ["Si", 0.3668, 0.6213, 0.0393], ["Si", 0.6298, 0.38, 0.0434], ["Si", 0.8647, 0.1191, 0.0367], ["Si", 0.6316, 0.8724, 0.0388], ["Si", 0.8891, 0.6294, 0.0413], ["Si", 0.9705, 0.2666, 0.0021], ["Si", 0.2934, 0.9687, 0.0001], ["Si", 0.0342, 0.7263, 0.0007], ["Si", 0.2404, 0.4969, 0.0001], ["Si", 0.4655, 0.2886, 0.0135], ["Si", 0.7302, 0.006, 0.995], ["Si", 0.4895, 0.7565, 0.0049], ["Si", 0.7768, 0.4849, 0.0082], ["O", 0.874, 0.4814, 0.6474], ["N", 0.4623, 0.9631, 0.4309], ["B", 0.1991, 0.5451, 0.7745], ["B", 0.2829, 0.3573, 0.7434], ["O", 0.9595, 0.5688, 0.5187], ["O", 0.3705, 0.3874, 0.9976], ["B", 0.1566, 0.5913, 0.9426], ["O", 0.6963, 0.4989, 0.6863], ["O", 0.0446, 0.1887, 0.9685], ["B", 0.5582, 0.8956, 0.8033], ["O", 0.1585, 0.0423, 0.5359], ["O", 0.0309, 0.3295, 0.8318], ["N", 0.2272, 0.7949, 0.7079], ["O", 0.4858, 0.6614, 0.7347], ["O", 0.7256, 0.4588, 0.7754], ["N", 0.3179, 0.8592, 0.4762], ["O", 0.2056, 0.7964, 0.6367], ["B", 0.4061, 0.4814, 0.5692], ["O", 0.1086, 0.106, 0.412], ["O", 0.8177, 0.6895, 0.5513], ["B", 0.2853, 0.0756, 0.8439], ["B", 0.1637, 0.1669, 0.4416], ["B", 0.0636, 0.066, 0.6363], ["N", 0.4796, 0.4812, 0.6949], ["N", 0.5227, 0.499, 0.8674], ["B", 0.3123, 0.1646, 0.775], ["O", 0.376, 0.1131, 0.8681], ["O", 0.906, 0.4026, 0.4035], ["B", 0.9113, 0.8923, 0.9457], ["N", 0.6566, 0.8958, 0.8305], ["O", 0.1417, 0.7025, 0.8424], ["O", 0.6549, 0.1159, 0.6466], ["B", 0.8291, 0.4065, 0.7898], ["O", 0.1917, 0.6731, 0.473], ["B", 0.2807, 0.3779, 0.9258], ["B", 0.6137, 0.5493, 0.5817], ["B", 0.6152, 0.5925, 0.8762], ["N", 0.6884, 0.6617, 0.8506], ["O", 0.6202, 0.1137, 0.3962], ["O", 0.388, 0.5778, 0.5446], ["B", 0.6385, 0.6073, 0.95], ["B", 0.21, 0.7399, 0.7391], ["N", 0.5359, 0.9336, 0.6596], ["B", 0.8346, 0.5187, 0.6125], ["O", 0.8633, 0.3877, 0.7092], ["B", 0.1646, 0.0136, 0.5734], ["O", 0.5291, 0.2654, 0.8795], ["B", 0.9215, 0.9456, 0.879], ["B", 0.5693, 0.1929, 0.6625], ["O", 0.1322, 0.1431, 0.4782], ["O", 0.9004, 0.2259, 0.8736], ["N", 0.7948, 0.984, 0.8794], ["B", 0.0595, 0.5016, 0.5083], ["O", 0.6157, 0.6317, 0.9134], ["B", 0.4941, 0.5349, 0.7325], ["O", 0.3276, 0.6285, 0.8673], ["B", 0.8144, 0.455, 0.6808], ["N", 0.2379, 0.2532, 0.9359], ["N", 0.1932, 0.6803, 0.7736], ["O", 0.0627, 0.3633, 0.6854], ["O", 0.2531, 0.2508, 0.4327], ["O", 0.21, 0.2507, 0.5338], ["O", 0.1559, 0.348, 0.6239], ["B", 0.1271, 0.5909, 0.4505], ["O", 0.3954, 0.8635, 0.9874], ["O", 0.1496, 0.4835, 0.8042], ["N", 0.1126, 0.6089, 0.4099], ["O", 0.0807, 0.4911, 0.4694], ["B", 0.7172, 0.0068, 0.8454], ["O", 0.4342, 0.7827, 0.5315], ["O", 0.7471, 0.2432, 0.4317], ["B", 0.1104, 0.2954, 0.6565], ["O", 0.5927, 0.5999, 0.401], ["O", 0.5052, 0.9996, 0.7892], ["O", 0.6036, 0.2872, 0.7957], ["N", 0.7277, 0.5193, 0.9625], ["O", 0.2624, 0.944, 0.5862], ["B", 0.0145, 0.1189, 0.6885], ["O", 0.6943, 0.7387, 0.497], ["B", 0.9188, 0.2759, 0.8382], ["B", 0.04, 0.4258, 0.8069], ["O", 0.2649, 0.2805, 0.7737], ["B", 0.4739, 0.6692, 0.5412], ["B", 0.3822, 0.4008, 0.6816], ["O", 0.5188, 0.7817, 0.7908], ["O", 0.893, 0.8107, 0.4781], ["O", 0.0729, 0.0436, 0.5981], ["N", 0.4423, 0.1496, 0.9338], ["B", 0.6614, 0.9903, 0.6527], ["B", 0.2143, 0.3679, 0.5473], ["B", 0.483, 0.381, 0.8816], ["B", 0.8113, 0.4233, 0.95], ["N", 0.6004, 0.6454, 0.553], ["O", 0.7127, 0.5291, 0.6043], ["N", 0.9568, 0.1843, 0.7166], ["B", 0.1602, 0.7521, 0.8081], ["N", 0.3614, 0.4151, 0.897], ["B", 0.2623, 0.9003, 0.6222], ["O", 0.6201, 0.0425, 0.9153], ["B", 0.4166, 0.865, 0.5034], ["B", 0.4972, 0.768, 0.7531], ["N", 0.9925, 0.998, 0.6655], ["N", 0.3354, 0.3087, 0.7092], ["B", 0.1071, 0.942, 0.8365], ["N", 0.3079, 0.956, 0.6575], ["B", 0.4498, 0.1742, 0.8922], ["O", 0.2888, 0.0969, 0.8063], ["B", 0.1663, 0.1493, 0.5156], ["B", 0.3835, 0.1862, 0.7083], ["B", 0.1984, 0.7979, 0.4728], ["O", 0.9372, 0.9343, 0.4242], ["B", 0.1052, 0.2501, 0.9402], ["O", 0.405, 0.4, 0.4009], ["O", 0.1347, 0.455, 0.5352], ["B", 0.9761, 0.8694, 0.4553], ["O", 0.2593, 0.0485, 0.9623], ["B", 0.6819, 0.7749, 0.8421], ["N", 0.7965, 0.9613, 0.9515], ["N", 0.1308, 0.6177, 0.9823], ["O", 0.5137, 0.4609, 0.7639], ["B", 0.5198, 0.8923, 0.6946], ["O", 0.504, 0.956, 0.4988], ["O", 0.826, 0.3797, 0.9141], ["B", 0.4217, 0.0174, 0.6622], ["O", 0.618, 0.0969, 0.4634], ["B", 0.2451, 0.8428, 0.6722], ["O", 0.1888, 0.009, 0.8581], ["N", 0.3809, 0.1094, 0.7431], ["O", 0.3548, 0.405, 0.6445], ["N", 0.1402, 0.6377, 0.908], ["O", 0.0376, 0.3234, 0.9167], ["B", 0.7035, 0.2303, 0.8128], ["B", 0.6614, 0.1514, 0.431], ["B", 0.7776, 0.7689, 0.4692], ["O", 0.9519, 0.8125, 0.9721], ["B", 0.9637, 0.3082, 0.7053], ["N", 0.3067, 0.3978, 0.5766], ["O", 0.9854, 0.9421, 0.8456], ["B", 0.7067, 0.6963, 0.5336], ["O", 0.6028, 0.3119, 0.667], ["B", 0.6142, 0.4022, 0.7787], ["B", 0.9222, 0.3082, 0.9022], ["N", 0.7644, 0.9189, 0.6572], ["N", 0.4875, 0.8865, 0.7314], ["O", 0.1456, 0.8771, 0.8047], ["O", 0.9739, 0.906, 0.9122], ["O", 0.6059, 0.0899, 0.981], ["O", 0.0988, 0.8689, 0.4642], ["N", 0.8692, 0.3753, 0.9844], ["B", 0.5553, 0.0908, 0.9452], ["B", 0.2724, 0.3804, 0.6158], ["N", 0.8199, 0.2934, 0.8119], ["O", 0.2293, 0.4706, 0.9498], ["O", 0.3036, 0.8157, 0.4096], ["N", 0.1024, 0.1657, 0.6591], ["O", 0.9235, 0.5355, 0.5852], ["B", 0.7382, 0.9964, 0.916], ["B", 0.8774, 0.9547, 0.661], ["B", 0.1995, 0.653, 0.8742], ["B", 0.3127, 0.1482, 0.9451], ["B", 0.4549, 0.0036, 0.7535], ["B", 0.3936, 0.5314, 0.8773], ["O", 0.9396, 0.4664, 0.7871], ["O", 0.5735, 0.6744, 0.9765], ["O", 0.6921, 0.1157, 0.829], ["O", 0.2558, 0.4819, 0.7457], ["B", 0.3605, 0.8805, 0.438], ["O", 0.743, 0.7573, 0.4322], ["B", 0.903, 0.5977, 0.5522], ["N", 0.45, 0.1399, 0.6745], ["B", 0.528, 0.0077, 0.4644], ["B", 0.5942, 0.4304, 0.6813], ["O", 0.5157, 0.4724, 0.5883]]}, "structure_after_r2scan": {"lattice_angstrom": [[10.88, 0.0, 0.0], [0.0, 10.88, 0.0], [0.0, 0.0, 35.167]], "sites_fractional": [["Si", 0.0136, 0.0072, 0.3899], ["Si", 0.2994, 0.2939, 0.3892], ["Si", 0.0058, 0.5038, 0.3816], ["Si", 0.2165, 0.7208, 0.3822], ["Si", 0.5099, 0.0094, 0.3855], ["Si", 0.7994, 0.2971, 0.3898], ["Si", 0.5001, 0.4981, 0.3776], ["Si", 0.6988, 0.7047, 0.3886], ["Si", 0.137, 0.3733, 0.349], ["Si", 0.3758, 0.1307, 0.3497], ["Si", 0.1151, 0.8726, 0.3475], ["Si", 0.3658, 0.6231, 0.3443], ["Si", 0.6397, 0.3716, 0.3475], ["Si", 0.8811, 0.1306, 0.3526], ["Si", 0.6189, 0.8652, 0.3495], ["Si", 0.8652, 0.6269, 0.3493], ["Si", 0.0049, 0.2484, 0.3107], ["Si", 0.249, 0.0008, 0.3108], ["Si", 0.9916, 0.7494, 0.3092], ["Si", 0.2472, 0.4965, 0.307], ["Si", 0.505, 0.2489, 0.3098], ["Si", 0.7514, 0.0, 0.3124], ["Si", 0.496, 0.7497, 0.3084], ["Si", 0.7518, 0.501, 0.3081], ["Si", 0.125, 0.125, 0.2707], ["Si", 0.375, 0.375, 0.2707], ["Si", 0.125, 0.625, 0.2707], ["Si", 0.375, 0.875, 0.2707], ["Si", 0.625, 0.125, 0.2707], ["Si", 0.875, 0.375, 0.2707], ["Si", 0.625, 0.625, 0.2707], ["Si", 0.875, 0.875, 0.2707], ["Si", 0.0, 0.0, 0.232], ["Si", 0.25, 0.25, 0.232], ["Si", 0.0, 0.5, 0.232], ["Si", 0.25, 0.75, 0.232], ["Si", 0.5, 0.0, 0.232], ["Si", 0.75, 0.25, 0.232], ["Si", 0.5, 0.5, 0.232], ["Si", 0.75, 0.75, 0.232], ["Si", 0.125, 0.375, 0.1934], ["Si", 0.375, 0.125, 0.1934], ["Si", 0.125, 0.875, 0.1934], ["Si", 0.375, 0.625, 0.1934], ["Si", 0.625, 0.375, 0.1934], ["Si", 0.875, 0.125, 0.1934], ["Si", 0.625, 0.875, 0.1934], ["Si", 0.875, 0.625, 0.1934], ["Si", 0.0, 0.25, 0.1547], ["Si", 0.25, 0.0, 0.1547], ["Si", 0.0, 0.75, 0.1547], ["Si", 0.25, 0.5, 0.1547], ["Si", 0.5, 0.25, 0.1547], ["Si", 0.75, 0.0, 0.1547], ["Si", 0.5, 0.75, 0.1547], ["Si", 0.75, 0.5, 0.1547], ["Si", 0.125, 0.125, 0.116], ["Si", 0.375, 0.375, 0.116], ["Si", 0.125, 0.625, 0.116], ["Si", 0.375, 0.875, 0.116], ["Si", 0.625, 0.125, 0.116], ["Si", 0.875, 0.375, 0.116], ["Si", 0.625, 0.625, 0.116], ["Si", 0.875, 0.875, 0.116], ["Si", 0.9984, 0.0005, 0.0741], ["Si", 0.2457, 0.2492, 0.0769], ["Si", 0.0015, 0.4993, 0.0786], ["Si", 0.2492, 0.7517, 0.0774], ["Si", 0.5074, 0.9981, 0.0772], ["Si", 0.7494, 0.2446, 0.0777], ["Si", 0.4939, 0.5058, 0.0781], ["Si", 0.7518, 0.7515, 0.077], ["Si", 0.1158, 0.3716, 0.0384], ["Si", 0.3749, 0.1188, 0.0401], ["Si", 0.1336, 0.8771, 0.036], ["Si", 0.3649, 0.6217, 0.038], ["Si", 0.6283, 0.3815, 0.0427], ["Si", 0.8594, 0.1183, 0.0345], ["Si", 0.6295, 0.8722, 0.0363], ["Si", 0.8865, 0.6321, 0.0406], ["Si", 0.9663, 0.2687, 0.0014], ["Si", 0.2919, 0.97, 0.9982], ["Si", 0.0286, 0.7311, 0.9995], ["Si", 0.2333, 0.4986, 0.9989], ["Si", 0.4599, 0.2944, 0.0134], ["Si", 0.7234, 0.0063, 0.9904], ["Si", 0.4865, 0.7556, 0.0025], ["Si", 0.7733, 0.4883, 0.0077], ["O", 0.876, 0.425, 0.6313], ["N", 0.4592, 0.9617, 0.4304], ["B", 0.2152, 0.5225, 0.7718], ["B", 0.3051, 0.3387, 0.7392], ["O", 0.9595, 0.5129, 0.5035], ["O", 0.3682, 0.3911, 0.995], ["B", 0.1439, 0.5886, 0.9418], ["O", 0.7087, 0.4592, 0.674], ["O", 0.0392, 0.1916, 0.9677], ["B", 0.6024, 0.8827, 0.7843], ["O", 0.1064, 0.0172, 0.5312], ["O", 0.0351, 0.3206, 0.8317], ["N", 0.2182, 0.7918, 0.7088], ["O", 0.5172, 0.6473, 0.7156], ["O", 0.7543, 0.4399, 0.7637], ["N", 0.319, 0.8474, 0.4751], ["O", 0.1428, 0.8204, 0.6415], ["B", 0.3887, 0.4671, 0.566], ["O", 0.1156, 0.1023, 0.4079], ["O", 0.8134, 0.6266, 0.5367], ["B", 0.2919, 0.0692, 0.8346], ["B", 0.1698, 0.1566, 0.439], ["B", 0.9772, 0.0007, 0.6222], ["N", 0.4929, 0.4547, 0.6817], ["N", 0.5114, 0.5115, 0.8712], ["B", 0.3452, 0.1387, 0.7669], ["O", 0.3646, 0.1124, 0.8632], ["O", 0.9039, 0.4032, 0.4014], ["B", 0.9037, 0.8881, 0.942], ["N", 0.6792, 0.8875, 0.8179], ["O", 0.1284, 0.6699, 0.8389], ["O", 0.627, 0.0847, 0.6249], ["B", 0.8519, 0.3856, 0.7812], ["O", 0.1989, 0.6567, 0.4693], ["B", 0.2703, 0.3783, 0.9245], ["B", 0.6043, 0.5177, 0.5733], ["B", 0.6129, 0.5987, 0.8738], ["N", 0.6743, 0.6576, 0.8437], ["O", 0.6193, 0.1106, 0.3959], ["O", 0.3704, 0.5736, 0.5456], ["B", 0.6402, 0.6133, 0.9469], ["B", 0.2097, 0.7258, 0.7384], ["N", 0.4775, 0.9205, 0.6395], ["B", 0.8268, 0.4584, 0.5973], ["O", 0.8922, 0.3736, 0.6966], ["B", 0.1013, 0.9801, 0.5682], ["O", 0.51, 0.2739, 0.8733], ["B", 0.9172, 0.9323, 0.8743], ["B", 0.5567, 0.171, 0.6453], ["O", 0.136, 0.122, 0.4745], ["O", 0.8852, 0.2324, 0.8712], ["N", 0.7915, 0.9756, 0.8737], ["B", 0.0688, 0.4574, 0.4954], ["O", 0.6414, 0.6408, 0.9097], ["B", 0.5211, 0.5201, 0.7172], ["O", 0.3161, 0.6408, 0.8706], ["B", 0.8267, 0.4188, 0.6674], ["N", 0.233, 0.2524, 0.9343], ["N", 0.1992, 0.6566, 0.7718], ["O", 0.0747, 0.2912, 0.6711], ["O", 0.2575, 0.2435, 0.4317], ["O", 0.213, 0.2045, 0.5339], ["O", 0.1906, 0.2388, 0.6154], ["B", 0.1398, 0.5791, 0.4444], ["O", 0.3915, 0.8627, 0.9858], ["O", 0.1709, 0.4544, 0.8012], ["N", 0.1151, 0.6102, 0.4053], ["O", 0.106, 0.4661, 0.4579], ["B", 0.7229, 0.9989, 0.8378], ["O", 0.4371, 0.7738, 0.5305], ["O", 0.7423, 0.2449, 0.4308], ["B", 0.103, 0.2126, 0.6422], ["O", 0.5928, 0.5994, 0.3994], ["O", 0.548, 0.9835, 0.7692], ["O", 0.6186, 0.2823, 0.7863], ["N", 0.7239, 0.5237, 0.9622], ["O", 0.2065, 0.9571, 0.5886], ["B", 0.949, 0.0782, 0.6727], ["O", 0.6877, 0.7305, 0.4926], ["B", 0.9199, 0.2705, 0.8356], ["B", 0.0574, 0.4049, 0.8038], ["O", 0.2986, 0.2563, 0.7687], ["B", 0.465, 0.6557, 0.5393], ["B", 0.3834, 0.3824, 0.6735], ["O", 0.5807, 0.7689, 0.7685], ["O", 0.8902, 0.8046, 0.4767], ["O", 0.9885, 0.9622, 0.5854], ["N", 0.4373, 0.149, 0.928], ["B", 0.6013, 0.9651, 0.6322], ["B", 0.2143, 0.3275, 0.5413], ["B", 0.4684, 0.3893, 0.8797], ["B", 0.8088, 0.4283, 0.9493], ["N", 0.5922, 0.6169, 0.5455], ["O", 0.7068, 0.4888, 0.5933], ["N", 0.9182, 0.1522, 0.7022], ["B", 0.1583, 0.7253, 0.8062], ["N", 0.3465, 0.4216, 0.8957], ["B", 0.2041, 0.9199, 0.6257], ["O", 0.6217, 0.0537, 0.9092], ["B", 0.417, 0.8565, 0.5024], ["B", 0.5358, 0.7575, 0.7325], ["N", 0.8989, 0.9575, 0.6542], ["N", 0.3446, 0.295, 0.703], ["B", 0.1054, 0.9315, 0.8302], ["N", 0.2678, 0.9676, 0.6593], ["B", 0.4386, 0.1773, 0.8864], ["O", 0.3309, 0.0655, 0.7978], ["B", 0.1538, 0.1173, 0.513], ["B", 0.3915, 0.1734, 0.6992], ["B", 0.2017, 0.7816, 0.4711], ["O", 0.9434, 0.9324, 0.4243], ["B", 0.1001, 0.2489, 0.9386], ["O", 0.4047, 0.3999, 0.3997], ["O", 0.1392, 0.4039, 0.5218], ["B", 0.9779, 0.8606, 0.4547], ["O", 0.2593, 0.0472, 0.9598], ["B", 0.6869, 0.7686, 0.8332], ["N", 0.7914, 0.9612, 0.9465], ["N", 0.1257, 0.6216, 0.9814], ["O", 0.5447, 0.4544, 0.7497], ["B", 0.5349, 0.8679, 0.6721], ["O", 0.4999, 0.9522, 0.4982], ["O", 0.8236, 0.3855, 0.9134], ["B", 0.39, 0.0106, 0.6538], ["O", 0.6105, 0.1, 0.4632], ["B", 0.2115, 0.8539, 0.6746], ["O", 0.1799, 0.0215, 0.8447], ["N", 0.4015, 0.0908, 0.7318], ["O", 0.3366, 0.3892, 0.6382], ["N", 0.1204, 0.6303, 0.9069], ["O", 0.0322, 0.3161, 0.9137], ["B", 0.7127, 0.2217, 0.8054], ["B", 0.6571, 0.152, 0.4308], ["B", 0.7753, 0.7647, 0.4664], ["O", 0.9442, 0.8136, 0.9704], ["B", 0.9647, 0.2678, 0.6915], ["N", 0.2944, 0.3744, 0.5714], ["O", 0.9852, 0.9266, 0.8415], ["B", 0.6994, 0.6616, 0.5252], ["O", 0.6052, 0.2854, 0.6484], ["B", 0.6388, 0.3917, 0.7668], ["B", 0.9151, 0.3103, 0.9003], ["N", 0.6745, 0.8661, 0.6511], ["N", 0.5074, 0.8717, 0.7117], ["O", 0.1498, 0.851, 0.8031], ["O", 0.9662, 0.8935, 0.9082], ["O", 0.6005, 0.0886, 0.9757], ["O", 0.0997, 0.8497, 0.4633], ["N", 0.8667, 0.3797, 0.9838], ["B", 0.5522, 0.0949, 0.9392], ["B", 0.2735, 0.3306, 0.6096], ["N", 0.8326, 0.2791, 0.8053], ["O", 0.2162, 0.4688, 0.9496], ["O", 0.3026, 0.8144, 0.408], ["N", 0.034, 0.1013, 0.6406], ["O", 0.9062, 0.4558, 0.5667], ["B", 0.7355, 0.9983, 0.9102], ["B", 0.7904, 0.9058, 0.6556], ["B", 0.184, 0.6448, 0.8739], ["B", 0.3103, 0.1479, 0.942], ["B", 0.4827, 0.9835, 0.7357], ["B", 0.3831, 0.5432, 0.8805], ["O", 0.9656, 0.4403, 0.7793], ["O", 0.5615, 0.6791, 0.9703], ["O", 0.6945, 0.1098, 0.8226], ["O", 0.2755, 0.4631, 0.7428], ["B", 0.3595, 0.8761, 0.4371], ["O", 0.7457, 0.7593, 0.4288], ["B", 0.8929, 0.5304, 0.536], ["N", 0.4422, 0.1294, 0.6628], ["B", 0.5233, 0.0071, 0.4641], ["B", 0.6014, 0.3995, 0.6664], ["O", 0.5028, 0.4475, 0.5815]]}, "definitions": "The barrier for holes is the channel's valence edge less the insulator's, and that for electrons is the insulator's conduction edge less the channel's. By our own rule, the glass's valence edge passes over one filled level for every 20 anions, which in oxides usually puts it 0.2 to 0.7 eV under the highest, and with nitrogen can put it further. Its conduction edge passes over up to as many empty levels that are spread over fewer than ten atoms.", "run_times": ["r²SCAN and HSE06 on the channel's crystal in our DFT code (8 atoms): 26 s on 16 vCPUs (Intel Xeon).", "melt, quench and vibrations of the glass with PET-MAD, 6 runs (136 atoms): 3,403 to 3,578 s each on 4 vCPUs (AMD EPYC).", "r²SCAN relaxation of the glass in our DFT code, 6 runs (136 atoms): 225 to 454 s each on 16 vCPUs (AMD EPYC).", "levels of the glass in our DFT code, once with HSE06 and twice with dielectric-dependent PBE0, 6 runs (136 atoms): 219 to 426 s each on 16 vCPUs (AMD EPYC, Intel Xeon).", "melt and quench of the insulator on the channel with PET-MAD, 10 runs (261 atoms): 1,593 to 4,394 s each on 16 vCPUs (AMD EPYC).", "r²SCAN relaxation of the stack in our DFT code, 10 runs (261 atoms): 129 to 452 s each on 16 vCPUs (AMD EPYC, Intel Xeon)."]}